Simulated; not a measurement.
{"series": "TiCpCl* → TiCl* + (Cp)* (Cp is cyclopentadienyl, C5H5), on the clean faces of conductors", "what_changes": "the face", "about": "These values are gathered from the members' own records, and the series may have further members that aren't given here. A pair of members is compared in the methods that have both. The methods disagree on it if two put it in opposite orders, each by more than any stated margin, and it's otherwise too close to tell if one is within that margin. Signs are counted likewise. A percentage is null where the mean size is within the margin. Agreement between methods doesn't show that they're right.", "quantities": [{"quantity": "the reaction's energy, in eV", "methods_and_checks": ["Plane-wave PAW DFT. rev-vdW-DF2 made the structures and vibrations, from starts that learned potentials proposed, and r²SCAN+rVV10, optB88-vdW and RPBE are single points on those structures. optB88-vdW is close kin to rev-vdW-DF2, so their agreement shows little, and RPBE has no dispersion, so it binds large fragments too weakly. A star marks what is adsorbed. Each fragment is alone in its cell on a clean face, where a film that grows is crowded and rough. Energies are electronic, with no zero-point energy unless they say so. Against 9 binding energies of H, O and small molecules on Ru, Rh and Ir, derived from measurements, the mean absolute error was 0.33 eV (29% of the mean size) in rev-vdW-DF2, 0.49 (43%) in r²SCAN+rVV10, 0.33 (29%) in optB88-vdW and 0.29 (25%) in RPBE. In rev-vdW-DF2, all of them were too strong. RPBE's error is mostly that of NH₃ and two alkanes, which it binds too weakly or not at all. In rev-vdW-DF2, 7 differences between them of over 0.2 eV (0.61 on average) were 25% off, and 100% had the right sign. So rev-vdW-DF2 missed our pass mark (0.2 eV and 25%, with differences under 50% off and 85% right in sign). Trends between faces are barely tested. No measured case had a halogen, a precursor or a large ligand, or was on Mo or a compound. In all 26 whole reactions that were checked against tabulated enthalpies (of metal halides, carbonyls and RuO₄), all four methods put the way from the gaseous precursor to the film too far uphill, by a mean 1.6 to 1.9 eV a molecule (47% to 57% of the mean size). Their spread doesn't show this error, and how it's shared among the steps is unknown."], "members": [{"member": "Al₃Ti(110)", "rev-vdW-DF2": 1.23, "r²SCAN+rVV10": 1.13, "optB88-vdW": 1.18, "RPBE": 0.94}, {"member": "C49-TiSi₂(021)", "note": "TiCpCl* moves an atom of the slab by 1.51 Å, so it doesn't simply lie on the face as that was cut.", "rev-vdW-DF2": 1.04, "r²SCAN+rVV10": 1.1, "optB88-vdW": 1.06, "RPBE": 0.79}, {"member": "C54-TiSi₂(111)", "note": "(Cp)* moves an atom of the slab by 1.39 Å, so it doesn't simply lie on the face as that was cut.", "rev-vdW-DF2": 0.7, "r²SCAN+rVV10": 0.75, "optB88-vdW": 0.55, "RPBE": 0.44}, {"member": "C54-TiSi₂(131)", "rev-vdW-DF2": 0.82, "r²SCAN+rVV10": 0.96, "optB88-vdW": 0.83, "RPBE": 0.9}, {"member": "TiN(100)", "rev-vdW-DF2": 1.95, "r²SCAN+rVV10": 1.87, "optB88-vdW": 1.86, "RPBE": 2.06}, {"member": "TiSi(210)", "rev-vdW-DF2": 1.43, "r²SCAN+rVV10": 1.45, "optB88-vdW": 1.39, "RPBE": 1.41}, {"member": "Ti₅Si₃(0001)", "note": "TiCpCl* has no spin in r²SCAN+rVV10, which would make the slab a stronger magnet. Its energy includes rev-vdW-DF2's change with spin less the clean slab's, of -0.04 eV. TiCpCl* had the program's warning on its electronic state: unconfirmed state. TiCl* has no spin in r²SCAN+rVV10, which would make the slab a stronger magnet. Its energy includes rev-vdW-DF2's change with spin less the clean slab's, of -0.07 eV. (Cp)* has no spin in r²SCAN+rVV10, which would make the slab a stronger magnet. Its energy includes rev-vdW-DF2's change with spin less the clean slab's, of -0.02 eV. (Cp)* had the program's warning on its electronic state: unconfirmed state.", "rev-vdW-DF2": 0.27, "r²SCAN+rVV10": 0.42, "optB88-vdW": 0.31, "RPBE": 0.18}, {"member": "γ-TiAl(110)", "note": "TiCpCl* has a moment, but r²SCAN+rVV10 would make the whole slab a magnet. So that method ran without spin, and its energy includes rev-vdW-DF2's change with spin, of -0.00 eV. TiCpCl* has a moment in RPBE that differs from rev-vdW-DF2's by over 2 μB, so that energy may include the slab's own magnetism. TiCl* has a moment, but r²SCAN+rVV10 would make the whole slab a magnet. So that method ran without spin, and its energy includes rev-vdW-DF2's change with spin, of -0.03 eV.", "rev-vdW-DF2": 1.46, "r²SCAN+rVV10": 1.66, "optB88-vdW": 1.4, "RPBE": 1.27}], "agreement": {"margin": 0.05, "all methods but RPBE": {"on_each_member's_sign": {"agree": 8, "disagree": 0}, "on_each_pair's_order": {"agree": 26, "disagree": 0, "too_close_to_tell": 2}}, "all methods": {"on_each_member's_sign": {"agree": 8, "disagree": 0}, "on_each_pair's_order": {"agree": 24, "disagree": 2, "too_close_to_tell": 2}}, "r²SCAN+rVV10 against rev-vdW-DF2": {"on_each_member's_sign": {"agree": 8, "disagree": 0}, "on_each_pair's_order": {"agree": 26, "disagree": 0, "too_close_to_tell": 2}, "mean_difference": 0.055, "mean_absolute_difference_as_percent_of_the_mean_size": 9.0, "mean_absolute_difference_in_changes_between_members_as_percent_of_their_mean_size": 20.6}, "optB88-vdW against rev-vdW-DF2": {"on_each_member's_sign": {"agree": 8, "disagree": 0}, "on_each_pair's_order": {"agree": 27, "disagree": 0, "too_close_to_tell": 1}, "mean_difference": -0.04, "mean_absolute_difference_as_percent_of_the_mean_size": 5.2, "mean_absolute_difference_in_changes_between_members_as_percent_of_their_mean_size": 11.9}, "RPBE against rev-vdW-DF2": {"on_each_member's_sign": {"agree": 8, "disagree": 0}, "on_each_pair's_order": {"agree": 25, "disagree": 1, "too_close_to_tell": 2}, "mean_difference": -0.114, "mean_absolute_difference_as_percent_of_the_mean_size": 14.5, "mean_absolute_difference_in_changes_between_members_as_percent_of_their_mean_size": 30.1}}}, {"quantity": "the barrier, as the rise from the reactants to the highest of them, the top and the products, in eV", "methods_and_checks": ["Plane-wave PAW DFT. rev-vdW-DF2 made the structures and vibrations, from starts that learned potentials proposed, and r²SCAN+rVV10, optB88-vdW and RPBE are single points on those structures. optB88-vdW is close kin to rev-vdW-DF2, so their agreement shows little, and RPBE has no dispersion, so it binds large fragments too weakly. A star marks what is adsorbed. Each fragment is alone in its cell on a clean face, where a film that grows is crowded and rough. Energies are electronic, with no zero-point energy unless they say so. Against 15 barriers of small molecules on Ru, Rh, Ir and NiAl, derived from measurements (three are those of functionals that match molecular beams, one of them RPBE), the mean absolute error was 0.41 eV (46% of the mean size) in rev-vdW-DF2, 0.50 (55%) in r²SCAN+rVV10, 0.35 (39%) in optB88-vdW and 0.16 (18%) in RPBE. On average rev-vdW-DF2 put the 7 from the gas 0.56 eV (77%) too low, the 5 splittings on the surface 0.29 eV (31%) too low and the 3 recombinations 0.28 eV (22%) too high. In rev-vdW-DF2, 29 differences between them of over 0.2 eV (0.87 on average) were 58% off, and 86% had the right sign. So rev-vdW-DF2 missed our pass mark (0.2 eV and 25%, with differences under 50% off and 85% right in sign). RPBE met it. Trends between faces are barely tested. No measured case had a halogen, a precursor or a large ligand, or was on Mo or a silicide. In all 26 whole reactions that were checked against tabulated enthalpies (of metal halides, carbonyls and RuO₄), all four methods put the way from the gaseous precursor to the film too far uphill, by a mean 1.6 to 1.9 eV a molecule (47% to 57% of the mean size). Their spread doesn't show this error, and how it's shared among the steps is unknown."], "members": [{"member": "Al₃Ti(110)", "note": "On the lowest proposed path DFT couldn't converge this step's saddle, so the barrier is only an estimate, which may be too high or too low.", "rev-vdW-DF2": 1.62, "r²SCAN+rVV10": 1.54, "optB88-vdW": 1.58, "RPBE": 1.52}, {"member": "C49-TiSi₂(021)", "note": "TiCpCl* moves an atom of the slab by 1.51 Å, so it doesn't simply lie on the face as that was cut. ", "rev-vdW-DF2": 1.42, "r²SCAN+rVV10": 1.43, "optB88-vdW": 1.45, "RPBE": 1.04}, {"member": "C54-TiSi₂(111)", "note": "The saddle's mode hardly changes the reacting Ti–C distance, so it's mainly another motion, such as a turn, a slide or an approach to the slab. (Cp)* moves an atom of the slab by 1.39 Å, so it doesn't simply lie on the face as that was cut.", "rev-vdW-DF2": 1.3, "r²SCAN+rVV10": 1.41, "optB88-vdW": 1.26, "RPBE": 1.2}, {"member": "C54-TiSi₂(131)", "note": "The Ti–C distance is already 2.77 Å in the minimum before this saddle, which is past what counts as a bond. On a rigid slab the saddle has no imaginary mode, so its lowest one is left out of the rates. The top moves an atom of the slab by 1.15 Å, so it doesn't simply lie on the face as that was cut.", "rev-vdW-DF2": 1.36, "r²SCAN+rVV10": 1.42, "optB88-vdW": 1.27, "RPBE": 1.52}, {"member": "TiN(100)", "rev-vdW-DF2": 2.13, "r²SCAN+rVV10": 2.25, "optB88-vdW": 2.04, "RPBE": 2.18}, {"member": "TiSi(210)", "note": "The reactants are still whole on both sides of this saddle, so it only changes how they're bound.", "rev-vdW-DF2": 1.73, "r²SCAN+rVV10": 1.77, "optB88-vdW": 1.64, "RPBE": 1.77}, {"member": "Ti₅Si₃(0001)", "note": "TiCpCl* has no spin in r²SCAN+rVV10, which would make the slab a stronger magnet. Its energy includes rev-vdW-DF2's change with spin less the clean slab's, of -0.04 eV. TiCpCl* had the program's warning on its electronic state: unconfirmed state. TiCl* has no spin in r²SCAN+rVV10, which would make the slab a stronger magnet. Its energy includes rev-vdW-DF2's change with spin less the clean slab's, of -0.07 eV. (Cp)* has no spin in r²SCAN+rVV10, which would make the slab a stronger magnet. Its energy includes rev-vdW-DF2's change with spin less the clean slab's, of -0.02 eV. (Cp)* had the program's warning on its electronic state: unconfirmed state. On a rigid slab the saddle has no imaginary mode, so its lowest one is left out of the rates. The top has no spin in r²SCAN+rVV10, which would make the slab a stronger magnet. Its energy includes rev-vdW-DF2's change with spin less the clean slab's, of -0.05 eV. The top had the program's warning on its electronic state: unconfirmed state.", "rev-vdW-DF2": 0.69, "r²SCAN+rVV10": 0.83, "optB88-vdW": 0.78, "RPBE": 0.85}, {"member": "γ-TiAl(110)", "note": "TiCpCl* has a moment, but r²SCAN+rVV10 would make the whole slab a magnet. So that method ran without spin, and its energy includes rev-vdW-DF2's change with spin, of -0.00 eV. TiCpCl* has a moment in RPBE that differs from rev-vdW-DF2's by over 2 μB, so that energy may include the slab's own magnetism. TiCl* has a moment, but r²SCAN+rVV10 would make the whole slab a magnet. So that method ran without spin, and its energy includes rev-vdW-DF2's change with spin, of -0.03 eV. On a rigid slab the saddle has no imaginary mode, so its lowest one is left out of the rates. The top has a moment, but r²SCAN+rVV10 would make the whole slab a magnet. So that method ran without spin, and its energy includes rev-vdW-DF2's change with spin, of -0.06 eV. The top has a moment in RPBE that differs from rev-vdW-DF2's by over 2 μB, so that energy may include the slab's own magnetism.", "rev-vdW-DF2": 1.75, "r²SCAN+rVV10": 1.94, "optB88-vdW": 1.7, "RPBE": 1.64}], "agreement": {"margin": 0.05, "all methods but RPBE": {"on_each_member's_sign": {"agree": 8, "disagree": 0}, "on_each_pair's_order": {"agree": 24, "disagree": 0, "too_close_to_tell": 4}}, "all methods": {"on_each_member's_sign": {"agree": 8, "disagree": 0}, "on_each_pair's_order": {"agree": 23, "disagree": 3, "too_close_to_tell": 2}}, "r²SCAN+rVV10 against rev-vdW-DF2": {"on_each_member's_sign": {"agree": 8, "disagree": 0}, "on_each_pair's_order": {"agree": 24, "disagree": 0, "too_close_to_tell": 4}, "mean_difference": 0.0737, "mean_absolute_difference_as_percent_of_the_mean_size": 6.2, "mean_absolute_difference_in_changes_between_members_as_percent_of_their_mean_size": 20.7}, "optB88-vdW against rev-vdW-DF2": {"on_each_member's_sign": {"agree": 8, "disagree": 0}, "on_each_pair's_order": {"agree": 26, "disagree": 0, "too_close_to_tell": 2}, "mean_difference": -0.035, "mean_absolute_difference_as_percent_of_the_mean_size": 4.3, "mean_absolute_difference_in_changes_between_members_as_percent_of_their_mean_size": 14.8}, "RPBE against rev-vdW-DF2": {"on_each_member's_sign": {"agree": 8, "disagree": 0}, "on_each_pair's_order": {"agree": 24, "disagree": 2, "too_close_to_tell": 2}, "mean_difference": -0.035, "mean_absolute_difference_as_percent_of_the_mean_size": 9.2, "mean_absolute_difference_in_changes_between_members_as_percent_of_their_mean_size": 41.9}}}]}